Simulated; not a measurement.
{"formula": "ScTaO4", "space_group": "Pnc2", "property": "point defect", "of": {"defect": "interstitial H"}, "method": {"name": "HSE06 supercell at one k-point, with the atoms held where r²SCAN left them after a search in PBEsol, and corrected for its size", "program": "VASP 6.6.1, with our DFT code for the band gap and the permittivities, and pydefect 0.10.1 for the correction", "known_error": "Hydrogen's levels were 0.09 eV from measured ones on average in eight semiconductors, though in wide gaps it came out deep where a shallow state is also seen."}, "notes": ["Charges from +1 to −1 were calculated, in a supercell of 96 atoms whose images lie 11.1 Å apart. There, at one mean-value k-point, away from Γ, VASP relaxed twelve defect structures with PBEsol, and then, with r²SCAN, the best at each charge that the defect held. A relaxation stops, often at its first step in the second functional, once it is predicted to gain under 4 meV more in the first or 8 meV in the second, and that gain is counted. One that runs out of steps may have up to 50 meV left. The size correction (after Kumagai and Oba) uses a static permittivity of 21 to 27 by axis.", "Only its likeliest places were calculated, so a lower one may have been missed. Only the nearest neighbours are listed, so longer bonds may be left out.", "In such a compound of Ta, HSE06's gap may be too wide as well as too narrow, and the levels' depths err with it.", "The remaining notes are on the crystal's structure and ground state.", "In a wide-gap oxide of Ti, V, Nb, Ta, Mo or W, the gap in r²SCAN is typically 0 to 15% below the measured edge of absorption, by our tests."], "values": {"host_band_gap_eV": 5.24, "stable_charges": [1, -1], "transition_levels": [{"charges": "+1/-1", "above_valence_band_eV": 4.7, "below_conduction_band_eV": 0.54}]}, "structure": {"cell": {"a": 5.141, "b": 4.781, "c": 5.686}, "sites": [["Sc", "2a", 0, 0, 0], ["Ta", "2b", 0.5, 0, 0.354], ["O", "4c", 0.1862, 0.212, 0.2857], ["O", "4c", 0.342, 0.738, 0.5638]], "relaxed_in": "r²SCAN", "starting_structure": "a calculated one from the Alexandria database"}, "ground_state": {"method": "r²SCAN", "program": "our DFT code", "energy_above_hull_meV_per_atom": 17, "magnetic_order": "none"}, "notes_on_the_results": {"notes": ["VASP then ran HSE06 on four of the defect's structures and on the perfect cell, with the atoms held. Those are the states that were stable in r²SCAN or might become so, and the hybrid hasn't tested any other charge. The valence-band top is the perfect cell's highest level, moved by r²SCAN's step from its k-point to the true top, and the gap of 5.2 eV is HSE06's by our DFT code. These values leave out spin–orbit coupling, which narrows the ground state's gap by 0.02 eV.", "As the Fermi level rises through the gap, the defect's charge goes from +1 to −1. (+1/−1) lies 4.70 eV above the valence-band top and 0.54 eV below the conduction-band bottom. It takes more than one electron at once (negative U), and there the charge 0 lies 0.15 eV higher.", "Counting from the valence-band top, the study from r²SCAN's energies, in the same gap, has (+1/−1) at 4.59 eV.", "At a charge of +1, it has 1 O at 1.01 Å. At a charge of −1, it has 2 Ta at 1.86 to 1.98 Å and 3 O at 2.02 to 2.11 Å.", "The remaining notes are on the crystal's structure and ground state.", "The crystal lies 17 meV per atom above another structure of this formula, one from the Materials Project in space group P2/c."]}, "run_times": {"this_property": ["Our DFT code, r²SCAN single point (12 atoms, 72 k-points): 10 s on 4 vCPUs (AMD EPYC).", "Our DFT code, HSE06 single point with band energies (12 atoms, 36 k-points, bands at 1 k-point): 24 s on 16 vCPUs (AMD EPYC).", "Our DFT code, r²SCAN single point with band energies (12 atoms, 128 k-points, bands at 4 k-points): 13 s on 4 vCPUs (AMD EPYC).", "Our DFT code, r²SCAN DFPT Γ-point phonons, permittivity and Born charges with their ground state (12 atoms, 72 k-points, further k-points of its own for the field's response): 25 s on 16 vCPUs (AMD EPYC).", "pydefect, finite-size charge corrections, 20 runs: 2 to 4 s each on 4 vCPUs, summing to 59 s.", "Its runs, timed or not, include those on the perfect crystal, and the semilocal search for the defect's structures."]}}